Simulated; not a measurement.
{"formula": "NbOCl2", "space_group": "C2", "property": "refractive index and optical absorption", "method": {"name": "r²SCAN+rVV10 by independent particles, moved to HSE06's gap, without excitons, local fields, phonons or spin–orbit coupling", "program": "dft", "known_error": "In our tests on 54 crystals with direct gaps over 1.2 eV, it missed the refractive index measured below the gap by 3% on average, while Abbe numbers were about a quarter too high, and absorption near the edge was often only half the measured."}, "notes": ["Local fields would lower the index and the absorption most for light polarised perpendicular to its layers. In our tests on four layered semiconductors, that index less the one within the layers was 0.2 to 0.6 too high, so a large birefringence may be half the real one, and a small one many times too small or of the wrong sign.", "The onsets share the error of HSE06's gap. We have no test on such crystals, and in our tests on other compounds of early transition metals HSE06 was usually wider than the measured gap, mostly an edge of absorption, by 0.4 to 1.0 eV.", "Coordinates of k are in the reciprocal axes of the conventional cell."], "caution": "Some of these results are doubtful; see the notes after them.", "structure": {"cell": {"a": 12.893, "b": 3.873, "c": 6.698, "beta": 105.65}, "sites": [["Nb", "4c", 0.0003, 0, 0.2811], ["O", "4c", 0.0012, 0.4674, 0.2726], ["Cl", "4c", 0.1353, 0.9561, 0.0691], ["Cl", "4c", 0.1564, 0.9621, 0.5827]], "relaxed_in": "r²SCAN+rVV10", "starting_structure": "a calculated one from the Materials Project"}, "values": {"refractive_index_at_long_wavelengths": 2.27, "electronic_permittivity": 5.17, "refractive_index_at_589_nm": 2.46, "refractive_index_at_589_nm_by_polarisation": {"perpendicular to the bc plane": 2.11, "along b": 2.38, "along c": 2.84}, "birefringence_at_long_wavelengths": 0.483, "birefringence_at_589_nm": 0.728, "abbe_number": null, "onset_of_direct_absorption_at_1_per_μm_eV": 2.05, "onset_above_band_gap_eV": 0.2, "onset_of_direct_absorption_at_10_per_μm_eV": 3.39, "direct_absorption_at_589_nm_per_μm": 1.3, "efficiency_of_an_ideal_solar_cell_0.5_μm_thick_by_direct_absorption_percent": 13.3}, "ground_state": {"method": "r²SCAN+rVV10", "program": "dft", "energy_above_hull_meV_per_atom": 0, "magnetic_order": "none"}, "notes_on_the_results": {"notes": ["Every transition is moved up by 0.75 eV, which makes the least direct gap 1.93 eV, as in HSE06. The band gap in HSE06 is 1.85 eV, and without phonons nothing is absorbed between the two.", "The transition across r²SCAN+rVV10's least direct gap, at the zone-boundary point k = (1, 0, −0.5), is forbidden or nearly so: its Kane energy 2|p|²/m is under 0.01 eV. The first transition at that point whose mean Kane energy is 1 eV or more lies 1.64 eV higher.", "Some polarisation reaches 1 per μm at 1.98 eV, and each has done so by 3.45 eV. But they don't all reach it at once until 4.18 eV.", "Up to 9 eV, the mean ε₂, smoothed by 0.1 eV, has peaks of 0.29 at 2.2 eV, 8.8 at 3.6 eV, 5.0 at 5.2 eV and 6.0 at 7.6 eV.", "Light of 589 nm lies above the direct gap, so the index there is the real part of a complex one, which we haven't tested and which can change fast with the wavelength. The mean index rises by 0.0988 from 656 to 486 nm, for an Abbe number of 14.8, which doesn't count, since the crystal absorbs at or near those wavelengths.", "Sunlight (AM1.5G) offers 18.4 mA/cm² above the band gap of 1.85 eV, of which a film 500 nm thick on a mirror, with no reflection at its front, absorbs 9.4 by direct transitions. With only the radiative loss of a perfect absorber with that gap, a film's efficiency would be 13.3%.", "The remaining notes are on the crystal's structure and ground state.", "At its size, the gap in r²SCAN+rVV10 is typically 20 to 40% too narrow, by our tests, and can be under half the real one."]}, "run_times": {"this_property": ["HSE06 single point with band energies (8 atoms, 108 k-points, bands at 5 k-points): 45 s on 16 vCPUs (Intel Xeon).", "r²SCAN+rVV10 single point with independent-particle optics (8 atoms, 120 k-points, 60-point k-mesh for the optics, 75 bands, k·p interpolation between the k-points): 61 s on 4 vCPUs (Intel Xeon).", "r²SCAN+rVV10 single point with independent-particle optics (8 atoms, 120 k-points, 1 k-point for the optics, 22 empty bands): 52 s on 4 vCPUs (Intel Xeon).", "Together these used 20 vCPU-minutes."]}}